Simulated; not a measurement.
{"material": "amorphous Y₇₂Al₁₅Hf₁₃ oxide", "family": "amorphous high-κ oxides", "design": {"base": "Y", "second": "Al", "second_percent": 15, "third": "Hf", "third_percent": 13, "fourth": null, "fourth_percent": 0, "nitrogen": 0}, "nominal_atomic_percent": {"Al": 5.85, "Hf": 5.07, "O": 61.01, "Y": 28.07}, "method": "One cell of this glass, which learned potentials quenched from the melt and DFT then relaxed. One cell's values scatter about the glass's. Springs kept the hot anions from pairing. So fast a quench leaves more disorder than a real glass has, and the composition may really crystallise or unmix. VASP then calculated the cells in r²SCAN+rVV10 at one k-point, without spin. A cell counts as relaxed if no force is over 0.15 eV/Å. A learned potential proposes how the ions follow a strain or a field, and directions in which it slides are pinned. That can leave one cell's modulus a fifth too high. The moduli are Voigt's averages, an upper bound. Neighbours are counted within 1.32 times the cation's usual distance to its three nearest anions, and their means are over the cations. The mean bond length averages each kind of bond's median. The formation energy is from the elements' crystals and molecules, whose runs had their own cutoff and k-meshes, with no correction. The electrons' responses are plain r²SCAN's. The spectrum is of independent electrons on a finer mesh, with the empty bands raised by HSE06's shift. Tauc's line is fitted where α is 30,000 to 200,000 per cm, and no gap is given where it ends well below the cells' lowest transitions. The index is at 633 nm, from ε∞ in a finite field, with that spectrum's dispersion.", "check_against_measurements": {"summary": "Against measurements on dense films and bulk glasses of oxides and oxynitrides, this method's mean error, and its root-mean-square error in a change, were: density 1% low and 5% (45 cases); Young's modulus 18% low and 21% (29 cases); index 1% high and 3% (34 cases); dielectric constant κ 3% low and 37% (76 cases); Tauc gap 13% low and 23% (31 cases, and 1 with no value). Over amorphous materials of all sorts, they were 1% high and 2% for 50 bond lengths, and 1% high and 13% for 53 coordination numbers. No formation energy or thermal conductivity was compared.", "properties": {"density": {"bar": "met", "least_change_taken_as_resolved": "12%"}, "Young's modulus": {"bar": "missed, with an error in a change of 21% (23% among films), against a bar of 11% and 64% for predicting no change", "least_change_taken_as_resolved": "26%"}, "refractive index": {"bar": "missed, with an error in a change of 4.1% among films, against a bar of 3.5% and 19% for predicting no change", "least_change_taken_as_resolved": "7%"}, "dielectric constant κ": {"bar": "missed, with an error in a change of 37% (45% among films), against a bar of 15% and 90% for predicting no change", "least_change_taken_as_resolved": "57%"}, "Tauc gap": {"bar": "missed, with an error in a change of 23%, against a bar of 9% and 39% for predicting no change", "least_change_taken_as_resolved": "26%"}, "mean bond length": {"bar": "missed, with an error in a change of 2.7% among films, against a bar of 2% and 22% for predicting no change", "least_change_taken_as_resolved": "4%"}, "mean coordination number": {"bar": "missed, with an error in a change of 13% (15% among films), against a bar of 10% and 69% for predicting no change", "least_change_taken_as_resolved": "17%"}}}, "atoms_in_the_cell": {"Al": 6, "Hf": 5, "O": 61, "Y": 28}, "density_g_per_cm3": 5.529, "youngs_modulus_gpa": 118.167, "mean_coordination": 6.026, "mean_bond_length_angstrom": 2.214, "formation_energy_ev_per_atom": -3.756, "static_dielectric_constant": 16.97, "refractive_index": 1.961, "tauc_gap_ev": 5.422, "bulk_modulus_gpa": 110.826, "shear_modulus_gpa": 44.683, "electronic_dielectric_constant": 3.745, "hse06_gap_between_levels_at_gamma_ev": 5.255, "failures": [], "structure_from_the_learned_potential": {"cubic_cell_side_angstrom": 11.081, "positions_angstrom": {"Al": [[2.074, 6.804, 5.562], [4.571, 10.726, 6.508], [9.908, 7.575, 7.032], [7.703, 3.726, 4.698], [5.627, 2.811, 2.06], [10.533, 4.596, 10.486]], "Hf": [[1.616, 1.699, 4.923], [6.55, 0.299, 8.585], [8.392, 1.512, 10.952], [2.946, 8.307, 1.273], [9.557, 10.009, 9.073]], "O": [[6.645, 7.554, 5.425], [5.38, 1.161, 7.151], [6.934, 2.826, 0.677], [3.396, 9.758, 7.446], [7.257, 2.788, 3.238], [5.722, 7.142, 8.668], [10.337, 4.951, 1.106], [2.795, 6.226, 9.342], [3.315, 0.73, 5.566], [6.671, 8.626, 2.572], [9.766, 7.691, 2.845], [1.308, 5.913, 4.195], [10.148, 0.475, 10.459], [1.496, 8.457, 5.384], [7.212, 5.04, 8.247], [10.991, 2.543, 4.143], [1.527, 1.295, 0.244], [7.233, 5.409, 11.06], [2.035, 1.234, 3.081], [8.329, 11.037, 7.56], [8.466, 2.888, 6.052], [1.941, 4.337, 2.091], [3.836, 6.588, 5.292], [7.245, 2.107, 9.251], [9.585, 3.191, 9.905], [2.155, 9.18, 10.565], [9.57, 2.319, 1.429], [1.684, 6.744, 0.632], [9.528, 8.408, 5.516], [7.314, 8.204, 0.061], [9.141, 4.671, 4.063], [4.045, 3.451, 10.163], [7.713, 0.139, 1.44], [10.904, 0.089, 8.052], [11.021, 3.004, 7.202], [10.252, 8.885, 10.694], [4.041, 9.695, 2.347], [1.247, 8.81, 2.293], [8.622, 8.372, 8.027], [4.829, 4.42, 1.611], [7.825, 10.685, 10.06], [3.914, 6.865, 2.421], [7.154, 5.847, 2.803], [9.598, 5.905, 6.504], [4.611, 2.71, 3.659], [4.469, 4.275, 7.51], [5.898, 9.758, 7.534], [10.078, 5.91, 9.412], [8.723, 10.966, 4.83], [2.401, 1.899, 8.555], [0.088, 8.443, 7.971], [5.329, 10.226, 4.942], [4.655, 8.265, 0.167], [0.465, 0.083, 5.402], [1.108, 4.038, 10.195], [2.466, 3.484, 5.413], [6.235, 4.412, 5.349], [4.903, 1.213, 1.433], [5.022, 10.847, 9.922], [1.381, 5.802, 6.844], [10.241, 10.586, 2.327]], "Y": [[7.763, 6.909, 9.48], [0.042, 4.507, 5.424], [0.412, 6.402, 2.29], [1.383, 9.946, 6.99], [3.511, 1.395, 10.35], [3.542, 4.816, 3.533], [0.923, 7.312, 9.682], [0.402, 1.908, 9.287], [2.978, 4.953, 0.226], [8.387, 6.737, 4.322], [0.573, 10.379, 0.648], [2.43, 4.302, 8.132], [0.665, 2.623, 1.896], [5.019, 8.24, 4.027], [5.623, 5.996, 6.813], [10.952, 9.368, 4.046], [5.815, 10.138, 0.861], [4.093, 0.521, 3.384], [7.538, 9.523, 6.046], [8.771, 1.073, 3.063], [9.048, 4.128, 7.854], [8.292, 4.333, 1.735], [4.69, 2.823, 5.958], [8.705, 9.049, 1.433], [4.371, 8.676, 9.106], [9.737, 1.119, 6.33], [6.144, 3.909, 9.847], [6.013, 6.735, 1.264]]}}, "structure_relaxed_by_dft": {"cubic_cell_side_angstrom": 11.072, "positions_angstrom": {"Al": [[2.074, 6.803, 5.557], [4.565, 10.697, 6.516], [9.907, 7.576, 7.032], [7.694, 3.728, 4.685], [5.624, 2.801, 2.056], [10.511, 4.605, 10.468]], "Hf": [[1.618, 1.689, 4.907], [6.539, 0.265, 8.585], [8.374, 1.505, 10.94], [2.942, 8.297, 1.274], [9.551, 10.001, 9.06]], "O": [[6.645, 7.541, 5.424], [5.37, 1.14, 7.147], [6.92, 2.825, 0.67], [3.393, 9.739, 7.461], [7.244, 2.79, 3.225], [5.727, 7.133, 8.671], [10.332, 4.945, 1.099], [2.838, 6.28, 9.333], [3.291, 0.697, 5.578], [6.67, 8.632, 2.576], [9.763, 7.69, 2.847], [1.31, 5.904, 4.199], [10.129, 0.483, 10.437], [1.509, 8.459, 5.377], [7.204, 5.041, 8.237], [10.978, 2.532, 4.136], [1.522, 1.314, 0.223], [7.232, 5.402, 11.051], [2.034, 1.214, 3.063], [8.329, 11.021, 7.562], [8.47, 2.898, 6.032], [1.939, 4.333, 2.092], [3.834, 6.572, 5.285], [7.208, 2.087, 9.246], [9.559, 3.204, 9.896], [2.165, 9.183, 10.567], [9.56, 2.323, 1.416], [1.676, 6.741, 0.622], [9.532, 8.409, 5.517], [7.319, 8.196, 0.069], [9.138, 4.664, 4.044], [4.015, 3.451, 10.146], [7.711, 0.147, 1.443], [10.908, 0.09, 8.052], [10.999, 3.004, 7.212], [10.26, 8.882, 10.686], [4.031, 9.681, 2.347], [1.245, 8.802, 2.294], [8.613, 8.365, 8.018], [4.827, 4.414, 1.602], [7.812, 10.654, 10.062], [3.906, 6.851, 2.421], [7.134, 5.843, 2.819], [9.597, 5.906, 6.493], [4.609, 2.704, 3.66], [4.491, 4.259, 7.53], [5.893, 9.732, 7.52], [10.059, 5.929, 9.403], [8.715, 10.959, 4.823], [2.404, 1.902, 8.528], [0.085, 8.453, 7.969], [5.308, 10.206, 4.943], [4.658, 8.244, 0.182], [0.457, 0.091, 5.395], [1.1, 4.083, 10.146], [2.458, 3.475, 5.427], [6.227, 4.409, 5.344], [4.903, 1.206, 1.427], [5.009, 10.82, 9.919], [1.386, 5.818, 6.854], [10.245, 10.603, 2.325]], "Y": [[7.758, 6.907, 9.473], [0.043, 4.493, 5.421], [0.412, 6.392, 2.289], [1.392, 9.957, 6.977], [3.513, 1.383, 10.33], [3.55, 4.813, 3.537], [0.916, 7.304, 9.667], [0.403, 1.921, 9.274], [2.98, 4.957, 0.231], [8.392, 6.73, 4.326], [0.579, 10.378, 0.646], [2.444, 4.311, 8.129], [0.658, 2.618, 1.899], [5.021, 8.22, 4.02], [5.627, 5.993, 6.809], [10.952, 9.369, 4.039], [5.812, 10.124, 0.857], [4.099, 0.507, 3.391], [7.533, 9.511, 6.037], [8.777, 1.086, 3.066], [9.038, 4.136, 7.837], [8.283, 4.332, 1.73], [4.69, 2.812, 5.969], [8.698, 9.056, 1.438], [4.318, 8.616, 9.117], [9.728, 1.12, 6.331], [6.124, 3.913, 9.821], [6.015, 6.726, 1.262]]}}, "run_times": ["melt and quench on the learned potential PET-MAD-S 1.6 (with VASP's single points, to correct its pressure), 6 runs (100 atoms): 7,489 to 11,752 s each on 4 vCPUs (AMD EPYC).", "r²SCAN+rVV10 relaxation in VASP, 6 runs (100 atoms): 315 to 919 s each on 16 vCPUs (AMD EPYC, Intel Xeon).", "r²SCAN response to a field in VASP, 4 runs (100 atoms): 1,059 to 1,714 s each on 16 vCPUs (AMD EPYC, Intel Xeon).", "r²SCAN+rVV10 force constants in VASP, 4 runs (100 atoms): 567 to 817 s each on 16 vCPUs (AMD EPYC).", "r²SCAN+rVV10 elastic constants in VASP, 6 runs (100 atoms): 788 to 1,195 s each on 16 vCPUs (AMD EPYC, Intel Xeon).", "HSE06 levels in VASP, 4 runs (100 atoms): 265 to 372 s each on 16 vCPUs (AMD EPYC, Intel Xeon).", "r²SCAN optical spectrum in VASP, 4 runs (100 atoms): 587 to 927 s each on 16 vCPUs (AMD EPYC, Intel Xeon)."]}